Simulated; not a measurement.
{"formula": "CsK2AlO3", "space_group": "C2/m", "property": "refractive index and optical absorption", "method": {"name": "r²SCAN by independent particles, moved to HSE06's gap, without excitons, local fields, phonons or spin–orbit coupling", "program": "dft", "known_error": "In our tests on 54 crystals with direct gaps over 1.2 eV, it missed the refractive index measured below the gap by 3% on average, while Abbe numbers were about a quarter too high, and absorption near the edge was often only half the measured."}, "notes": ["The remaining notes are on the crystal's structure and ground state.", "The gap in r²SCAN is typically 20 to 30% too narrow, by our tests."], "structure": {"cell": {"a": 6.838, "b": 11.49, "c": 6.929, "beta": 104.22}, "sites": [["Cs", "4g", 0, 0.2103, 0], ["K", "4h", 0, 0.2859, 0.5], ["K", "4i", 0.1371, 0, 0.3641], ["Al", "4i", 0.3584, 0, 0.8353], ["O", "4i", 0.3653, 0, 0.1021], ["O", "8j", 0.2446, 0.1242, 0.7066]], "relaxed_in": "r²SCAN", "starting_structure": "a calculated one, made by putting other elements into a structure from the Materials Project or the Crystallography Open Database and relaxing it with the learned potential PET-OMat"}, "values": {"refractive_index_at_long_wavelengths": 1.67, "electronic_permittivity": 2.8, "refractive_index_at_589_nm": 1.7, "birefringence_at_long_wavelengths": 0.006, "birefringence_at_589_nm": 0.007, "abbe_number": 41, "onset_of_direct_absorption_at_1_per_μm_eV": 5.24, "onset_above_band_gap_eV": 0.73, "onset_of_direct_absorption_at_10_per_μm_eV": 5.69, "direct_absorption_at_589_nm_per_μm": 0, "efficiency_of_an_ideal_solar_cell_0.5_μm_thick_by_direct_absorption_percent": 0.0}, "ground_state": {"method": "r²SCAN", "program": "dft", "energy_above_hull_meV_per_atom": 3, "magnetic_order": "none"}, "notes_on_the_results": {"notes": ["Every transition is moved up by 0.89 eV, which makes the least direct gap 4.52 eV, as in HSE06. That is also its band gap, to within 0.02 eV.", "The transition across r²SCAN's least direct gap, at Γ, is forbidden or nearly so: its Kane energy 2|p|²/m is under 0.01 eV. The first transition at that point whose mean Kane energy is 1 eV or more lies 0.72 eV higher.", "Direct absorption that is under 1 per μm, but can still matter in a thick piece, begins at the least direct gap of 4.52 eV.", "Some polarisation reaches 1 per μm at 4.98 eV, and at 5.52 eV all of them do, a spread of 0.54 eV. The first polarisation lies along b and the last at 28° from a, 90° apart.", "Up to 12 eV, the mean ε₂, smoothed by 0.1 eV, has peaks of 2.0 at 6.6 eV and 2.9 at 8.2 eV.", "The onsets share the error of HSE06's gap. In our tests on crystals other than halides to which it gave 4 to 6 eV, HSE06 missed 14 measured band gaps by 0.4 eV on average, nearly always too narrow, and 28 edges of absorption by as much, either way."]}, "run_times": {"this_property": ["HSE06 single point with band energies (14 atoms, 3×3×3 k-mesh, bands at 5 k-points): 15 s on 16 vCPUs (AMD EPYC).", "r²SCAN single point with independent-particle optics (14 atoms, 64 k-points, 100 bands, k·p interpolation between the k-points): 48 s on 4 vCPUs (Intel Xeon).", "r²SCAN single point with independent-particle optics (14 atoms, 64 k-points, 1 k-point for the optics, 28 empty bands): 17 s on 4 vCPUs (Intel Xeon).", "Together these used 8.3 vCPU-minutes."]}}